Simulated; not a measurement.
{"material": "amorphous SiO₂/largely crystalline HfO₂ with an oxide layer of 75% Al and 25% Ac", "family": "dipole layers between amorphous silica and largely crystalline hafnia", "design": {"dopant": "Ac", "codopant": "Al", "share": 75}, "added_cations_1e14_per_cm2": {"Ac": 1.81, "Al": 5.44}, "method": "Learned potentials made this structure. NEP89 quenched the two films, and PET-MAD relaxed them, and then, with every mass set to 25 u, melted the middle of the stack at 5000 K, held it at 3200 K for 4.5 ps, cooled it to 1400 K in 9 ps and then to 100 K, and relaxed it. r²SCAN at 500 eV (PAW, Γ point, dipole correction) then relaxed it for up to 12 steps, towards 0.12 eV/Å. Atoms tagged 0 stayed where the potentials put them, and those tagged 2 moved as one body. The undoped stacks' and crystalline oxides' values were calculated beforehand in the DFT code, with the same PAW files. A threshold shift is the vacuum step of a blank, which is the same stack with a layer of HfO₂, less this stack's.", "check_against_measurements": "This method missed its check: for six elements, differences between mean shifts were 0.32 V off, where 0.25 was allowed and predicting no change gives 0.44. That supports a large change's direction, and not its size. The other quantities are unchecked. No measured shift was compared for Ac. Measured with Al alone, in other stacks: +40 mV for each 10¹⁴/cm² (Suarez-Segovia et al., IEEE Electron Device Letters), and +0.12 V for 0.56 nm of its oxide (Zheng et al., IEEE Transactions on Electron Devices, 2022).", "limits": "There is no silicon channel, gate metal or fixed charge, and the layer was put at the interface by hand. The potentials have no explicit long-range electrostatics. PET-MAD's energies favour large dipoles more than r²SCAN's do, so it probably exaggerates differences between layers. The slab's free faces can set its gap. The melt's height is fixed by an assumed volume for each oxide, which the added thickness mostly repeats.", "note": "This is one small glass. Its step scatters from glass to glass by 0.6 to 1.2 V, depending on the layer, so only the mean of many is a prediction. A state's shares are as the DFT code divides it among the atoms, and another division would give other shares.", "zero_of_the_shifts": "The blank only adds HfO₂ to HfO₂, which should shift nothing, yet its vacuum step lies 0.26 ± 0.05 V from that of the stack with no layer, for an unknown cause. So the zero of these shifts is unsure by about that much, and those from the blank were mostly more negative than the measured ones. This layer's mean shift is negative from the blank and positive from the stack with no layer, so the calculation doesn't show which way it moves a threshold.", "threshold_shift_of_all_cells_V": {"mean": -0.082, "standard_error": 0.082, "cells": 128, "mean_from_the_stack_with_no_layer": 0.183}, "r2SCAN": {"vacuum_step_hafnia_less_silica_eV": -1.928, "slab_gap_eV": 3.529, "highest_filled_state_shares": {"O": 0.94, "Si": 0.03, "Hf": 0.0, "Al": 0.01, "Ac": 0.02}, "lowest_empty_state_shares": {"O": 0.4, "Si": 0.0, "Hf": 0.6, "Al": 0.0, "Ac": 0.0}, "threshold_shift_V": 0.067, "largest_force_left_eV_per_angstrom": 0.077, "dopants": {"Ac": {"effective_coordination_number": 6.37, "oxygen_bond_angstrom": 2.586, "share_of_its_oxygens_on_Si": 0.73, "share_of_its_oxygens_on_Hf": 0.33}, "Al": {"effective_coordination_number": 4.03, "oxygen_bond_angstrom": 1.779, "share_of_its_oxygens_on_Si": 0.47, "share_of_its_oxygens_on_Hf": 0.37}}, "Si_O_Si_bridges": 42, "oxygens_on_one_Si": 12, "O_O_bonds": 0}, "structure_from_the_learned_potentials": {"cell_angstrom": [10.5, 10.5, 29.0], "elements": "O O O O Si O Si O O O O O Si O O Si Si Si O Si Si O O O Si O Si O O Si O O O Si O O O O O Si Si O O Si O O O O O Si Si O O O O O O Si Si O Si O O O Si Si O O Si O O Si O Hf Hf O O O O O O O O O O O O Hf O O Hf Hf O O O Hf Hf O O Hf O Hf Hf O Hf Hf Hf Hf O O Hf O Hf O O O O O O O O O O Hf O O O O Hf Hf Hf Hf O O O O Hf O Hf O O Hf O O Al Al O O O Al Al O O O O Ac O Al Ac Al O O O O", "tags": "01001111001000010100011011110001001000001110110010001011111100011010110121211222221112211222122211121112112111222212111121112122211212222221211111111111111111111111", "positions_angstrom": [[7.958, 3.794, 7.767], [6.15, 8.542, 10.138], [5.118, 6.359, 5.467], [9.864, 5.05, 6.216], [2.909, 9.618, 9.725], [0.994, 2.8, 9.975], [3.501, 5.427, 10.412], [5.538, 1.675, 11.568], [9.252, 0.925, 7.918], [0.346, 1.408, 5.785], [7.72, 6.602, 9.896], [6.62, 9.999, 7.781], [1.799, 3.466, 8.729], [5.679, 4.941, 7.556], [5.818, 0.955, 5.608], [0.806, 6.332, 11.402], [1.825, 1.175, 6.463], [4.258, 1.626, 12.559], [1.164, 7.209, 6.674], [4.845, 2.131, 6.158], [5.746, 4.946, 5.923], [6.473, 3.374, 9.833], [6.154, 6.845, 12.104], [1.703, 10.051, 6.468], [1.506, 1.646, 10.968], [10.132, 4.396, 15.747], [0.139, 2.918, 16.153], [9.76, 1.925, 15.231], [5.318, 7.782, 7.796], [0.31, 5.913, 7.248], [3.46, 8.271, 6.122], [2.837, 2.103, 11.817], [8.858, 8.914, 8.947], [5.643, 9.071, 8.73], [3.147, 8.895, 11.17], [2.117, 8.838, 8.547], [7.311, 4.863, 5.458], [4.976, 3.59, 5.406], [1.847, 2.175, 7.751], [2.095, 8.552, 6.948], [9.12, 7.377, 9.502], [1.228, 6.698, 12.951], [7.284, 0.78, 9.731], [9.296, 1.217, 6.289], [2.156, 6.364, 10.413], [3.167, 4.096, 9.478], [4.357, 10.012, 9.048], [9.771, 6.56, 8.273], [4.907, 6.146, 9.953], [6.4, 3.652, 8.24], [5.002, 7.804, 6.196], [8.697, 2.614, 5.712], [10.185, 7.335, 10.743], [8.28, 0.032, 5.739], [9.533, 0.225, 10.628], [8.186, 2.291, 11.592], [3.818, 7.736, 13.472], [8.688, 0.048, 9.218], [6.851, 2.033, 10.683], [1.869, 9.153, 13.647], [6.719, 10.214, 6.143], [3.318, 1.574, 5.885], [5.481, 2.404, 7.668], [0.37, 1.611, 12.181], [9.276, 1.138, 11.967], [8.514, 4.124, 6.27], [1.947, 0.366, 10.114], [6.064, 8.851, 5.519], [6.246, 6.955, 10.527], [1.756, 3.171, 15.869], [1.253, 4.799, 7.98], [3.244, 9.157, 12.786], [6.382, 2.438, 21.77], [9.075, 9.577, 19.442], [7.846, 2.435, 23.162], [7.418, 9.049, 18.526], [10.288, 4.251, 19.98], [1.128, 5.938, 21.773], [1.129, 9.442, 21.77], [1.131, 2.441, 21.78], [9.104, 9.451, 21.572], [3.892, 7.692, 23.529], [7.006, 2.77, 14.446], [8.016, 0.935, 19.176], [6.048, 7.616, 16.052], [6.699, 4.184, 23.592], [3.856, 9.452, 21.573], [1.171, 0.505, 17.969], [5.126, 0.556, 19.969], [3.891, 4.19, 23.539], [5.268, 7.686, 22.063], [7.851, 5.935, 23.161], [8.017, 3.886, 18.844], [1.454, 7.691, 23.582], [9.107, 2.439, 21.58], [5.262, 0.688, 22.062], [6.204, 4.409, 17.951], [4.963, 9.538, 17.869], [7.465, 0.566, 16.203], [0.013, 0.691, 22.064], [2.354, 7.595, 19.693], [5.976, 7.704, 17.969], [3.654, 9.443, 19.441], [6.704, 7.686, 23.588], [3.499, 5.934, 19.454], [6.504, 0.45, 17.913], [7.851, 9.44, 23.159], [4.151, 2.396, 19.486], [7.133, 6.249, 18.879], [10.437, 0.678, 19.881], [2.601, 5.938, 23.159], [6.378, 9.437, 21.773], [2.599, 2.439, 23.167], [9.138, 4.19, 23.536], [9.784, 6.344, 17.671], [1.447, 0.688, 23.591], [3.035, 3.827, 18.601], [4.726, 5.936, 17.847], [2.24, 9.288, 17.983], [7.381, 5.107, 16.423], [9.138, 0.688, 23.537], [10.023, 7.692, 19.834], [5.131, 4.264, 19.946], [8.983, 5.796, 19.43], [6.696, 0.688, 23.588], [0.367, 4.808, 11.599], [3.889, 0.691, 23.535], [1.45, 4.192, 23.594], [0.016, 7.691, 22.06], [9.322, 2.511, 19.438], [1.023, 7.628, 17.975], [0.015, 4.188, 22.068], [2.116, 5.968, 17.812], [9.106, 5.941, 21.576], [9.143, 7.692, 23.529], [3.858, 5.936, 21.576], [2.6, 9.443, 23.157], [3.856, 2.443, 21.581], [5.263, 4.184, 22.067], [1.296, 0.544, 16.085], [6.38, 5.934, 21.777], [3.01, 4.578, 16.622], [4.882, 7.69, 19.849], [8.555, 6.869, 14.983], [5.568, 3.63, 14.644], [2.115, 7.307, 14.379], [10.195, 9.483, 17.767], [4.307, 2.741, 13.727], [10.484, 2.391, 17.73], [4.784, 6.266, 12.99], [8.069, 1.525, 14.826], [2.759, 5.672, 14.918], [5.709, 5.396, 14.214], [4.056, 0.06, 12.997], [1.17, 7.747, 15.869], [10.361, 9.634, 15.019], [3.744, 5.134, 12.033], [6.872, 6.38, 15.186], [1.68, 4.059, 13.343], [9.1, 5.706, 16.155], [4.871, 3.89, 16.27], [5.704, 2.341, 18.134], [8.757, 0.487, 13.37], [2.74, 0.954, 19.176]]}, "structure_after_r2SCAN": {"cell_angstrom": [10.5, 10.5, 29.0], "elements": "O O O O Si O Si O O O O O Si O O Si Si Si O Si Si O O O Si O Si O O Si O O O Si O O O O O Si Si O O Si O O O O O Si Si O O O O O O Si Si O Si O O O Si Si O O Si O O Si O Hf Hf O O O O O O O O O O O O Hf O O Hf Hf O O O Hf Hf O O Hf O Hf Hf O Hf Hf Hf Hf O O Hf O Hf O O O O O O O O O O Hf O O O O Hf Hf Hf Hf O O O O Hf O Hf O O Hf O O Al Al O O O Al Al O O O O Ac O Al Ac Al O O O O", "tags": "01001111001000010100011011110001001000001110110010001011111100011010110121211222221112211222122211121112112111222212111121112122211212222221211111111111111111111111", "positions_angstrom": [[7.958, 3.794, 7.767], [6.17, 8.546, 10.13], [5.118, 6.359, 5.467], [9.864, 5.05, 6.216], [2.929, 9.591, 9.716], [1.039, 2.784, 9.982], [3.562, 5.423, 10.356], [5.621, 1.639, 11.536], [9.252, 0.925, 7.918], [0.346, 1.408, 5.785], [7.77, 6.618, 9.922], [6.62, 9.999, 7.781], [1.799, 3.466, 8.729], [5.679, 4.941, 7.556], [5.818, 0.955, 5.608], [0.872, 6.342, 11.304], [1.825, 1.175, 6.463], [4.334, 1.588, 12.507], [1.164, 7.209, 6.674], [4.845, 2.131, 6.158], [5.746, 4.946, 5.923], [6.499, 3.377, 9.831], [6.187, 6.855, 12.097], [1.703, 10.051, 6.468], [1.573, 1.617, 10.942], [10.508, 4.273, 15.502], [0.469, 2.756, 15.918], [10.003, 1.869, 14.987], [5.318, 7.782, 7.796], [0.31, 5.913, 7.248], [3.46, 8.271, 6.122], [2.917, 2.068, 11.768], [8.858, 8.914, 8.947], [5.643, 9.071, 8.73], [3.228, 8.842, 11.122], [2.117, 8.838, 8.547], [7.311, 4.863, 5.458], [4.976, 3.59, 5.406], [1.847, 2.175, 7.751], [2.095, 8.552, 6.948], [9.154, 7.391, 9.506], [1.341, 6.619, 12.861], [7.321, 0.767, 9.723], [9.296, 1.217, 6.289], [2.231, 6.381, 10.328], [3.196, 4.092, 9.431], [4.357, 10.012, 9.048], [9.771, 6.56, 8.273], [4.973, 6.138, 9.915], [6.4, 3.652, 8.24], [5.002, 7.804, 6.196], [8.697, 2.614, 5.712], [10.26, 7.401, 10.714], [8.28, 0.032, 5.739], [9.618, 0.229, 10.552], [8.282, 2.302, 11.526], [3.949, 7.716, 13.416], [8.709, 0.038, 9.197], [6.919, 2.036, 10.658], [1.947, 9.069, 13.523], [6.719, 10.214, 6.143], [3.318, 1.574, 5.885], [5.481, 2.404, 7.668], [0.439, 1.599, 12.14], [9.36, 1.13, 11.88], [8.514, 4.124, 6.27], [1.968, 0.326, 10.106], [6.064, 8.851, 5.519], [6.286, 6.96, 10.522], [2.087, 3.028, 15.688], [1.253, 4.799, 7.98], [3.345, 9.119, 12.726], [6.78, 2.312, 21.494], [9.437, 9.462, 19.19], [8.245, 2.31, 22.886], [7.79, 8.916, 18.278], [10.659, 4.115, 19.718], [1.527, 5.813, 21.497], [1.527, 9.317, 21.494], [1.53, 2.316, 21.504], [9.503, 9.326, 21.296], [4.291, 7.566, 23.253], [7.214, 2.656, 14.314], [8.38, 0.796, 18.972], [6.494, 7.512, 15.767], [7.097, 4.058, 23.316], [4.254, 9.327, 21.297], [1.522, 0.358, 17.67], [5.515, 0.43, 19.697], [4.289, 4.064, 23.263], [5.667, 7.561, 21.787], [8.25, 5.809, 22.885], [8.398, 3.756, 18.557], [1.852, 7.565, 23.306], [9.505, 2.313, 21.304], [5.661, 0.563, 21.786], [6.571, 4.295, 17.69], [5.326, 9.39, 17.598], [7.824, 0.435, 16.034], [0.411, 0.566, 21.788], [2.758, 7.505, 19.468], [6.361, 7.575, 17.678], [4.022, 9.313, 19.158], [7.102, 7.56, 23.312], [3.89, 5.838, 19.195], [6.846, 0.314, 17.73], [8.25, 9.314, 22.883], [4.522, 2.282, 19.204], [7.496, 6.116, 18.624], [10.826, 0.552, 19.616], [2.999, 5.813, 22.883], [6.777, 9.312, 21.497], [2.998, 2.314, 22.891], [9.537, 4.064, 23.26], [10.115, 6.204, 17.415], [1.846, 0.562, 23.315], [3.395, 3.742, 18.397], [5.087, 5.853, 17.573], [2.596, 9.151, 17.712], [7.743, 4.996, 16.154], [9.536, 0.562, 23.261], [10.41, 7.558, 19.573], [5.534, 4.149, 19.673], [9.34, 5.649, 19.161], [7.094, 0.563, 23.312], [0.373, 4.84, 11.431], [4.288, 0.566, 23.259], [1.849, 4.066, 23.318], [0.414, 7.565, 21.784], [9.686, 2.382, 19.175], [1.36, 7.508, 17.768], [0.413, 4.062, 21.792], [2.467, 5.864, 17.604], [9.504, 5.815, 21.3], [9.542, 7.566, 23.253], [4.257, 5.81, 21.3], [2.998, 9.317, 22.881], [4.254, 2.318, 21.305], [5.662, 4.059, 21.791], [1.478, 0.421, 15.804], [6.778, 5.808, 21.501], [3.315, 4.471, 16.398], [5.284, 7.575, 19.59], [8.926, 6.706, 14.666], [5.784, 3.52, 14.469], [2.292, 7.232, 14.234], [10.535, 9.349, 17.528], [4.441, 2.688, 13.669], [10.813, 2.252, 17.486], [4.846, 6.178, 12.984], [8.311, 1.442, 14.66], [3.051, 5.605, 14.72], [5.947, 5.267, 14.046], [4.134, 0.026, 12.949], [1.372, 7.602, 15.711], [10.395, 9.426, 14.848], [3.81, 5.106, 11.962], [7.228, 6.238, 14.872], [1.675, 4.045, 13.204], [9.458, 5.582, 15.884], [5.175, 3.779, 16.113], [6.085, 2.218, 17.886], [8.839, 0.396, 13.229], [3.152, 0.842, 18.82]]}, "run_times": ["melt and quench of 2 cells with the learned potential PET-MAD, 64 runs (164 atoms): 2,962 to 7,570 s each on 4 vCPUs (AMD EPYC).", "r²SCAN relaxation, 128 runs (164 atoms): 256 to 1,338 s each on 16 vCPUs (AMD EPYC, Intel Xeon).", "HSE06 single point, 4 runs (164 atoms): 573 to 1,251 s each on 16 vCPUs (AMD EPYC, Intel Xeon)."]}